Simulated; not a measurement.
{"formula": "K2BaSrI6", "space_group": "R3", "property": "relaxed structure and formation energy", "method": {"name": "r²SCAN+rVV10", "program": "our DFT code"}, "notes": ["A learned potential took the relaxation's first steps, and DFT finished it. No distortion of lower symmetry was looked for, except any that an order of spins or orbitals brings, so the crystal may be unstable against one.", "The values with spin–orbit coupling rest on a further run, with no atom moved. All the others leave it out. In our tests on six compounds, our DFT code and VASP differed by 0.01 eV per atom on average in the coupling's effect on the formation energy.", "The hull is built from a list of measured and predicted phases of these elements, in the same method. Most of those were relaxed by a learned potential and then loosely by DFT, which in a few left the potential's cell as it was.", "A label such as K1 counts that element's sites, in the structure's order.", "The formation energy is relative to bcc K, bcc Ba, fcc Sr (ferromagnetic in r²SCAN+rVV10, unlike the real metal; the moments lower that metal by about 8 meV per Sr atom) and solid I₂.", "Our list of phases has no other structure of this formula, so none was compared.", "The gap of a halide in r²SCAN+rVV10 is typically 25 to 35% too narrow, by our tests.", "With spin–orbit coupling a gap in r²SCAN+rVV10 is usually too narrow, so it needn't be nearer the real one than the gap without."], "structure": {"cell": {"a": 8.682, "c": 22.49}, "sites": [["K", "3a", 0, 0, 0], ["K", "3a", 0, 0, 0.4958], ["Ba", "3a", 0, 0, 0.2033], ["Sr", "3a", 0, 0, 0.6999], ["I", "9b", 0.0429, 0.3453, 0.7719], ["I", "9b", 0.0468, 0.6795, 0.2735]], "relaxed_in": "r²SCAN+rVV10", "before_relaxation": {"source": "a calculated one from the Alexandria database", "space_group": "R3", "cell": {"a": 8.815, "c": 23.061}, "sites": [["K", "3a", 0, 0, 0], ["K", "3a", 0, 0, 0.4974], ["Ba", "3a", 0, 0, 0.2026], ["Sr", "3a", 0, 0, 0.7002], ["I", "9b", 0.0451, 0.3435, 0.7726], ["I", "9b", 0.0512, 0.6872, 0.2754]]}}, "values": {"formation_energy_eV_per_atom": -1.838, "energy_above_hull_meV_per_atom": 57, "cohesive_energy_eV_per_atom": 3.31, "band_gap_eV": 4.65, "gap_is_direct": true, "least_direct_gap_eV": 4.65, "density_g_per_cm3": 3.61, "volume_Å3_per_atom": 48.94, "magnetic_order": "none", "formation_energy_with_spin_orbit_eV_per_atom": -1.822, "band_gap_with_spin_orbit_eV": 4.36, "least_direct_gap_with_spin_orbit_eV": 4.36, "dimensions_of_bonding": 3, "is_polar": true, "nearest_neighbours_Å": {"Sr–I": 3.26, "Ba–I": 3.4, "K–I": 3.44}, "neighbours": {"K1": "6 I (3 at 3.44 and 3 at 3.56 Å) [KI₆ octahedron, angles 80 to 106°]", "K2": "6 I (3 at 3.46 and 3 at 3.56 Å) [KI₆ octahedron, angles 76 to 107°]", "Ba": "6 I (3 at 3.40 and 3 at 3.46 Å) [BaI₆ octahedron, angles 84 to 100°]", "Sr": "6 I (3 at 3.26 and 3 at 3.30 Å) [SrI₆ octahedron, angles 84 to 98°]", "I1": "1 Sr at 3.26 Å, 1 Ba at 3.46 Å and 2 K at 3.46 and 3.56 Å", "I2": "1 Sr at 3.30 Å, 1 Ba at 3.40 Å and 2 K at 3.44 and 3.56 Å"}, "lowest_mixture_of_other_formulas": [{"formula": "KSr2I5", "space_group": "P2_1/c", "share_of_atoms": 0.4, "formation_energy_eV_per_atom": -1.896, "structure_is_from": "the Materials Project"}, {"formula": "KI", "space_group": "Fm-3m", "share_of_atoms": 0.3, "formation_energy_eV_per_atom": -1.693, "structure_is_from": "the Materials Project"}, {"formula": "BaI2", "space_group": "Pnma", "share_of_atoms": 0.3, "formation_energy_eV_per_atom": -2.096, "structure_is_from": "the Materials Project"}], "energy_above_that_mixture_meV_per_atom": 57}, "notes_on_the_results": {"notes": ["Through its 6 I, Ba shares corners with 6 Sr. Through its 6 I, Sr shares corners with 6 Ba. That count leaves out K.", "No moments survive from a start with parallel spins.", "The band gap is direct, at Γ."], "on_the_method": {"known_error": "On compounds with a large volume per atom in our tests, it missed measured formation enthalpies by 0.06 eV per atom and volumes by 1.7% on average. Its competing phases and elements may have used any of our builds. Put on one zero, their energies agreed within 0.13 meV per atom in nine of ten, but about one magnetic run in fifty ended in another state."}}, "run_times": {"relaxation_and_ground_state": ["The learned potential PET-MAD, first guess at the structure, which DFT may not use (10 atoms): 9 s on 4 vCPUs (AMD EPYC).", "Our DFT code, r²SCAN+rVV10 single point, 2 runs (10 atoms): 11 s (16 k-points) and 38 s (25 k-points, spin-polarised) on 4 vCPUs (Intel Xeon).", "Our DFT code, r²SCAN+rVV10 relaxation, 2 runs (10 atoms): 18 s (98 k-points, 2 steps) and 23 s (25 k-points, 5 steps) on 16 vCPUs (Intel Xeon).", "Our DFT code, r²SCAN+rVV10 single point with band energies (10 atoms, 25 k-points, bands at 43 k-points): 11 s on 16 vCPUs (AMD EPYC).", "Our DFT code, r²SCAN+rVV10 single point with band energies (10 atoms, 25 k-points, bands at 3 k-points): 15 s on 4 vCPUs (Intel Xeon).", "Our DFT code, r²SCAN+rVV10+SOC single point with band energies, 2 runs (10 atoms, 16 k-points): 20 s (bands at 8 k-points) and 20 s (with a search for the band edges over many further k-points) on 16 vCPUs (Intel Xeon).", "Together these used 29 vCPU-minutes."]}}